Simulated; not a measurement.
{"formula": "Sr2ZrIrO6", "space_group": "I4/m", "property": "optical response and colour of a metal", "method": {"name": "r²SCAN", "program": "dft", "known_error": "In our tests on 21 metals, its reflectance near 633 nm missed the measured one by 4 percentage points in the median, but by 19 to 28 in copper, TiN and AuAl₂, and in an earlier test by 38 in VN."}, "notes": ["The spectrum is that of independent particles, without local fields or spin–orbit coupling. The free electrons' damping isn't calculated, but taken as 0.1 eV. The transitions between bands are smeared by 0.1 eV, and their lifetimes, which would smooth peaks and dips, are left out.", "A reflectance is a flat surface's at normal incidence, and the colour is that of its mirror reflection in daylight. They and ε are means over polarisations. The film is free-standing and has that mean ε, and the sunlight is AM1.5G. The sphere is far smaller than the wavelength, and a value for a range is a mean over photon energy.", "These are the figures of the magnetic order that is given, and can change much with that order. The plasma energy and colour can be far off if the moments are false.", "The lowest plasmon is taken as the first energy at which ε₁ rises through zero with an ε₂ under 2, or under 5 if that zero is sharp. The strongest peak of energy loss can lie far higher.", "The remaining notes are on the crystal's structure and ground state.", "Without a U, r²SCAN can turn an insulating oxide or halide with moments into a metal.", "The magnetic orders were compared without spin–orbit coupling, which is strong on Ir, and can change which is lowest.", "r²SCAN can give a metal moments that are too large, or that the real one lacks, and can choose the wrong order."], "caution": "The crystal's structure or ground state is in some doubt; see the notes after the results.", "values": {"unscreened_plasma_energy_of_free_electrons_eV": 1.97, "least_unscreened_plasma_energy_over_polarisations_eV": 1.9, "polarisation_of_plasmon_and_onset": "none, as they are those of the mean ε", "lowest_plasmon_eV": 0.95, "interband_onset_eV": null, "width_of_clear_window_above_plasmon_eV": 1.94, "reflectance_percent": {"450 nm": 17, "550 nm": 15, "633 nm": 12, "650 nm": 12}, "permittivity_at_633_nm": {"ε1": 4.4, "ε2": 0.05}, "interband_ε2": {"0.5 eV": 1.2, "0.75 eV": 0.26, "1 eV": 0.08, "1.25 eV": 0.02, "1.5 eV": 0.0, "2 eV": 0.0, "3 eV": 1.1, "5 eV": 1.7}, "colour_CIELAB": {"L*": 45, "a*": -2, "b*": -6, "C*": 7}, "sunlight_absorbed_by_an_opaque_piece_percent": 81, "daylight_through_a_10_nm_film_percent": 94, "width_of_hyperbolic_range_eV": 0.0, "absorption_of_a_small_sphere_in_water_um2_per_um3": {"400 to 700 nm": 1.5, "700 to 1350 nm": 1.2}, "mean_interband_ε2_from_800_to_2500_nm": 0.19}, "structure": {"cell": {"a": 5.663, "c": 8.141}, "sites": [["Sr", "4d", 0, 0.5, 0.25], ["Zr", "2a", 0, 0, 0], ["Ir", "2b", 0, 0, 0.5], ["O", "4e", 0, 0, 0.2538], ["O", "8h", 0.2142, 0.2959, 0]], "relaxed_in": "r²SCAN", "starting_structure": "a calculated one, made by putting other elements into a structure from the Materials Project or the Crystallography Open Database and relaxing it with the learned potential PET-OMat"}, "ground_state": {"method": "r²SCAN", "program": "dft", "energy_above_hull_meV_per_atom": 0, "magnetic_order": "ferromagnetic"}, "notes_on_the_results": {"notes": ["The free electrons' plasma energy is 1.97 eV (2.0 across c and 1.9 along c). With the transitions between bands, the lowest plasmon lies at 0.95 eV, where the mean ε₁ rises through zero and ε₂, with the free electrons' part, is 0.54. By axis, the lowest plasmons are: 0.98 eV across c and 0.91 eV along c.", "Up to 8 eV, the mean ε₂ of the transitions between bands has local peaks of 4.3 at 4.6 eV and 8.4 at 6.7 eV. It is already over 1 at 0.3 eV, the lowest energy that is looked at, so no onset is given. But it falls under 1 higher up. Counting only energies below 5 eV, it stays there longest from 0.52 eV, and that stretch ends at 2.89 eV. It stays under 1 from the plasmon up to 2.89 eV, which is a clear window of 1.94 eV.", "Between 0.5 and 5 eV, a small sphere of it in water absorbs with its most prominent peak at 0.76 eV, where its cross-section for each volume is 57 μm² per μm³ and ε is −3.4 + 1.1i for the polarisation that absorbs most. The sphere's plasmon needs ε₁ near −3.5 and a small ε₂.", "From 0.92 eV to 0.97 eV, ε₁ is negative for one polarisation and positive for another. But to count as hyperbolic it has to be larger in size than ε₂ in both, and no such range is 0.05 eV wide. Within that stretch it comes nearest at 0.94 eV, where ε is −0.41 + 0.59i across c and 0.32 + 0.53i along c.", "The remaining notes are on the crystal's structure and ground state.", "The Ir ions lie on a symmetry axis and, by a rough count from the net moment, may have their d level partly filled. Uniform strains that split it led to no clearly lower state, but no run started from a Jahn–Teller distortion that alternates from ion to ion. So r²SCAN could have missed a gap that needs such a distortion, or an order of the orbitals or charges.", "Spin–orbit coupling takes the ground state's largest spin moment from 0.46 to 0.15 μB."]}, "run_times": {"this_property": ["r²SCAN single point with independent-particle optics (10 atoms, 1,024 k-points, 62 empty bands, spin-polarised): 24 min on 16 vCPUs (AMD EPYC)."]}}